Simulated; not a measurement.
{"formula": "Tl3MnBr6", "space_group": "P-1", "property": "a calculation that gave no result", "of": {"calculation": "the analysis of the shells"}, "method": {"name": "the analysis of the shells, for the crystal as relaxed in r²SCAN+U+rVV10 (U = 1.7 eV on Mn)", "program": "dft"}, "notes": ["The remaining notes are on the crystal's structure and ground state.", "In our tests on five chlorides and bromides, the gap in r²SCAN with a U was up to 1.5 eV too narrow.", "r²SCAN+U+rVV10 can choose the wrong magnetic order, or give one to a crystal that really has none."], "caution": "The crystal's structure or ground state is in some doubt; see the notes after the results.", "structure": {"cell": {"a": 7.138, "b": 13.43, "c": 13.647, "alpha": 73.64, "beta": 88.66, "gamma": 88.65}, "sites": [["Tl", "1a", 0, 0, 0], ["Tl", "1e", 0.5, 0.5, 0], ["Tl", "1f", 0.5, 0, 0.5], ["Tl", "1g", 0, 0.5, 0.5], ["Tl", "2i", 0.0244, 0.1695, 0.5811], ["Tl", "2i", 0.0475, 0.6769, 0.0718], ["Tl", "2i", 0.445, 0.4094, 0.3178], ["Tl", "2i", 0.456, 0.9355, 0.837], ["Mn", "2i", 0.0147, 0.7464, 0.75], ["Mn", "2i", 0.4735, 0.2588, 0.7478], ["Br", "2i", 0.1054, 0.1397, 0.1371], ["Br", "2i", 0.1089, 0.6381, 0.613], ["Br", "2i", 0.1368, 0.4204, 0.1359], ["Br", "2i", 0.1673, 0.1555, 0.8016], ["Br", "2i", 0.1829, 0.9248, 0.614], ["Br", "2i", 0.2007, 0.6311, 0.3263], ["Br", "2i", 0.2954, 0.1676, 0.373], ["Br", "2i", 0.3164, 0.3822, 0.5633], ["Br", "2i", 0.3326, 0.7038, 0.8405], ["Br", "2i", 0.3573, 0.8594, 0.0932], ["Br", "2i", 0.3603, 0.3959, 0.8352], ["Br", "2i", 0.4254, 0.8712, 0.3707]], "relaxed_in": "r²SCAN+U+rVV10 (U = 1.7 eV on Mn)", "starting_structure": "a calculated one from the Alexandria database"}, "ground_state": {"method": "r²SCAN+U+rVV10", "program": "dft", "energy_above_hull_meV_per_atom": 48, "magnetic_order": "antiferromagnetic"}, "notes_on_the_results": {"notes": ["The DFT code has no result, since this run didn't finish.", "The remaining notes are on the crystal's structure and ground state.", "The crystal's relaxation began in space group P2_1/c with 20 atoms in the primitive cell, and didn't keep that symmetry.", "Against the structure on which the magnetic orders were first compared, the lowest one's relaxation strains the crystal by up to 1.9% and shifts atoms by up to 0.46 Å.", "The ground state's band edges weren't searched for again with spin–orbit coupling, so its gap with that may be too wide."]}, "run_times": {"this_calculation": ["r²SCAN+U+rVV10 single point with density of states, out of memory (80 atoms, 36 k-points, 120-point k-mesh for the density of states, spin-polarised): 19 min on 32 vCPUs (Intel Xeon)."]}}